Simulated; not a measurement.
{"formula": "MnThSe3", "space_group": "Cmcm", "property": "magnetocrystalline anisotropy and orbital moments", "method": {"name": "r²SCAN with spin–orbit coupling, in the projected form, by second variation, without the spins' canting", "program": "dft", "known_error": "On insulators with first-row d³ or high-spin d⁵ ions in our tests, it missed the measured anisotropy by up to 0.35 meV per magnetic atom. On eight of those in the DFT code, second variation missed by up to 0.13 meV, which was half of that crystal's measured value, and gave the wrong sign for one with a tiny anisotropy. r²SCAN has no unique form for spins that can tilt. On 60 random magnets with small cells, in the DFT code but with older PAW data and coarser k-meshes, the spin–orbit part in its multicollinear form, which we trust less, differed from the projected form's by a median of 21%, and had the other sign for 6."}, "notes": ["These values belong to the calculated collinear order, which may well not be the real one, and another order would have others.", "With so heavy an element, second variation can be a third off a self-consistent result.", "The anisotropy is for 0 K, and includes the dipolar energy. We haven't tested the orbital moments against measurements.", "The remaining notes are on the crystal's structure and ground state.", "A non-collinear magnetic order, of which none was calculated, may be lower.", "r²SCAN can choose the wrong magnetic order, or give one to a crystal that really has none."], "caution": "The crystal's structure or ground state is in some doubt; see the notes after the results.", "structure": {"cell": {"a": 4.056, "b": 12.742, "c": 9.34}, "sites": [["Mn", "4a", 0, 0, 0], ["Th", "4c", 0, 0.2502, 0.25], ["Se", "4c", 0, 0.9177, 0.25], ["Se", "8f", 0, 0.3566, 0.5586]], "relaxed_in": "r²SCAN", "starting_structure": "a measured one from the Crystallography Open Database"}, "values": {"anisotropy_constant_MJ_per_m3": 0.016, "anisotropy_energy_meV_per_magnetic_atom": 0.012, "easy_axis": "[0.92 1 0]", "hard_axis": "c", "direction_is_clear_of_the_known_error": false, "orbital_moments_μB": {"spins along [0.92 1 0]": {"Mn": 0.012}, "spins along [1 −0.09 0]": {"Mn": 0.012}}}, "ground_state": {"method": "r²SCAN", "program": "dft", "energy_above_hull_meV_per_atom": 6, "magnetic_order": "antiferromagnetic"}, "notes_on_the_results": {"notes": ["In the calculated order, spins are opposed in all of the Mn–Mn pairs at 4.06 Å and in all at 4.67 Å. The real crystal's pattern can be another.", "Spin–orbit coupling is added to the collinear state by second variation. In r²SCAN the spin moments within atomic spheres are Mn ±4.32 μB. Without spin–orbit coupling, and on a rough k-mesh, the gap is about 1.1 eV.", "The easiest direction comes out as [0.92 1 0]. Spins along [1 −0.09 0] cost 0.0123 meV per magnetic atom more, and along c, the hardest, 0.0626. The barrier between the first two is K = 0.0163 MJ/m³, to within about 0.0036 from the k-points and their smearing. K is less than semilocal functionals usually miss by in an insulator, so which direction is easier isn't settled. The order has less symmetry than the crystal, and this is for the domain whose spins are reversed by the shortest step along [1 −1 0] and kept by that along [110].", "In meV per magnetic atom, the energy along [1 −0.09 0] less that along [0.92 1 0] is made of −0.0191 from spin–orbit coupling in second variation and +0.0314 from the dipolar fields between the atoms (without a sample's shape). Half the change in each element's spin–orbit energy is Mn −0.0116, Th +0.0079, Se −0.0144. That splits what two elements cause together equally between them, and would add up to the first part if second order were exact.", "Orbital moments are means over a site's atoms, projected on orthogonalised (Löwdin) atomic orbitals, in second variation, and positive where parallel to the atom's spin.", "The dipolar part is summed over the spin density of the run without spin–orbit coupling. It leaves out each atom's field on itself, taking an atom to be all the points that lie nearest to it. With touching spheres as the atoms, it would be +0.0307 meV per magnetic atom, in place of +0.0314.", "In its projected form, r²SCAN sees the spin density only along the direction that is being tested, so a tilt of the spins away from that direction has no exchange field. Symmetry lets the spins cant when they lie along some of these directions. The projected form leaves out the energy of that canting, which can exceed the whole anisotropy, and reverse its sign. Second variation in the multicollinear form, which includes canting but can also give an ion a false anisotropy, above all one of spin ½, would make the whole energy along [1 −0.09 0] less that along [0.92 1 0] +0.0100 meV per magnetic atom, in place of +0.0123.", "The finest k-mesh has 288 points, with a smearing of 0.05 eV. The directions are compared by their free energies at that smearing. The PAW data and the cutoff, of 528 eV, are the defaults of the DFT code.", "The remaining notes are on the crystal's structure and ground state.", "Without a U, the gap in r²SCAN of a compound with moments on an open d shell can be several times too narrow."]}, "run_times": {"this_property": ["r²SCAN single point, 2 runs (20 atoms, spin-polarised): 55 s (24 k-points) and 57 s (36 k-points) on 8 vCPUs (Intel Xeon).", "NumPy and SciPy, dipolar sum over the spin density: 27 s on 8 vCPUs (Intel Xeon).", "r²SCAN single point with force-theorem magnetic anisotropy, continued from the converged state, 2 runs (20 atoms, 36 k-points, 288-point k-mesh for the non-self-consistent bands, spin-polarised): 12 to 15 min each on 8 vCPUs (Intel Xeon).", "Together these used 3.8 vCPU-hours."]}}